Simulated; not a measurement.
{"formula": "C4H5N3BrCl", "space_group": "P-1", "property": "spin–orbit splittings at the band edges", "method": {"name": "r²SCAN with spin–orbit coupling", "program": "dft", "known_error": "In our tests on 11 semiconductors with no atom heavier than tellurium, r²SCAN's split-off energies were typically 5% under the measured ones (in Carrier and Wei, arXiv:cond-mat/0403409), while its gaps are usually too narrow, and its spin splittings have had only one test against measurement (Sakano et al., arXiv:1205.3005)."}, "notes": ["The bands, and so the gap, were made self-consistent with spin–orbit coupling, with no atom moved.", "The crystal has an inversion, which with time reversal keeps every level twofold, so no band's spins are split.", "Coordinates of k are in the reciprocal axes of the conventional cell.", "The remaining notes are on the crystal's structure and ground state.", "In a crystal of molecules, the gap in r²SCAN+rVV10 was typically 35 to 45% narrower than by G₀W₀ in our tests."], "values": {"r²SCAN_gap_without_the_coupling_eV": 2.56, "r²SCAN_gap_with_the_coupling_eV": 2.55, "valence_top_at": "zone-boundary point k = (0, 0.5, 0)", "conduction_bottom_at": "zone-boundary point k = (0, 0.5, −0.5)", "valence_spin_splitting_meV": 0, "valence_spin_splitting_coefficient_α_eV_Å": 0, "conduction_spin_splitting_meV": 0, "conduction_spin_splitting_coefficient_α_eV_Å": 0}, "structure": {"cell": {"a": 5.813, "b": 7.136, "c": 8.282, "alpha": 91.5, "beta": 102.03, "gamma": 103.62}, "sites": [["C", "2i", 0.0219, 0.3537, 0.2814], ["C", "2i", 0.0319, 0.743, 0.5814], ["C", "2i", 0.1607, 0.6712, 0.8583], ["C", "2i", 0.4248, 0.8746, 0.7208], ["H", "2i", 0.1035, 0.2702, 0.5339], ["H", "2i", 0.1431, 0.6048, 0.972], ["H", "2i", 0.2165, 0.0013, 0.1743], ["H", "2i", 0.3177, 0.9555, 0.3795], ["H", "2i", 0.5248, 0.7906, 0.9603], ["N", "2i", 0.2495, 0.8544, 0.5825], ["N", "2i", 0.3546, 0.0205, 0.2757], ["N", "2i", 0.379, 0.7845, 0.8575], ["Br", "2i", 0.3267, 0.5186, 0.2819], ["Cl", "2i", 0.1919, 0.2127, 0.8663]], "relaxed_in": "r²SCAN+rVV10", "starting_structure": "a measured one from the Crystallography Open Database"}, "ground_state": {"method": "r²SCAN+rVV10", "program": "dft", "energy_above_hull_meV_per_atom": 197, "magnetic_order": "none"}, "notes_on_the_results": {"notes": ["Without the coupling, neither edge is a threefold level that lies clear of the other bands, so no split-off energy is given."]}, "run_times": {"this_property": ["r²SCAN single point, 2 runs (28 atoms): 6 s (36 k-points) and 12 s (140 k-points) on 16 vCPUs (AMD EPYC).", "r²SCAN single point with band energies, 2 runs (28 atoms, 36 k-points): 7 s (bands at 14 k-points) and 11 s (bands at 118 k-points) on 16 vCPUs (AMD EPYC).", "r²SCAN+SOC single point with band energies (28 atoms, 36 k-points, with a search for the band edges over many further k-points): 14 s on 16 vCPUs (AMD EPYC).", "Together these used 13 vCPU-minutes."]}}